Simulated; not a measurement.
{"formula": "AlAs", "crystal": "AlAs", "space_group": "F-43m", "property": "how much a point defect lowers the lattice thermal conductivity", "of": {"defect": "Sn on As's site", "site": "4c (0.25, 0.25, 0.25)", "charge": -1, "unpaired_electrons": 0, "guest's_distance_from_that_site_in_r²SCAN_Å": 0.0, "masses_amu": {"Sn": 118.7, "As": 74.9}, "1e20_per_cm3_as_percent_of_the_atoms": 0.23}, "series": ["Defects on As's site in AlAs, at a charge of −1, as scatterers of heat", "Sn on As's site in AlAs, at each charge, as a scatterer of heat", "Sn on As's site in different crystals, at a charge of −1, as a scatterer of heat"], "method": {"programs": "VASP 6.6.1 for the forces, phono3py 4.13 for three-phonon scattering and the Boltzmann equation, FourPhonon 1.3 for four-phonon scattering, and our own scripts for the sum over the three lowest branches, isotope scattering (by Tamura's formula), relaxations, force constants and T-matrix", "steps": ["The defect's spin and starting structure were taken from a separate search of ours in VASP, among several structures. By that search's energies in r²SCAN, set against HSE06's band edges, this is its stable charge for Fermi levels from 0.91 to 2.09 eV above the valence-band top, in a gap of 2.09 eV.", "It was relaxed in r²SCAN in supercells of 64 and 216 sites, and from r²SCAN's structure in HSE06 and in PBEsol in 64, each at that method's own lattice constants, in a uniform background charge. Since one k-point can distort a defect in the small supercell, r²SCAN relaxed it there with 4 symmetric ones, and the force that one alone then leaves was taken out of the other two methods' relaxations. Its distances and stretching constants are given for the large supercell in r²SCAN, and for the small one in the other two.", "In each of those, force constants were calculated for the guest and its first neighbours, and for any far-moved or spin-bearing atoms and their neighbours, by moves of ±0.02 Å, with symmetry used for equivalent atoms. In r²SCAN's small supercell that was done for the nearest 17 atoms, out to about the second neighbours, and every method takes the outer ones' part from there. HSE06 and PBEsol take the change from the small supercell to the large one from r²SCAN. Further out, to about 11 Å, the change in the force constants comes from the defect's strain and the pure crystal's third-order constants.", "Each phonon's rate of scattering is the T-matrix's, which holds to all orders for one defect in an endless crystal (after Mingo and others, 2010). It's averaged over the defect's orientations, multiplied by the concentration, and added to the phonon's other rates. A rate that is given for a frequency is a weighted mean over the phonons within about 12% of it, each scaled to it as the fourth power (or within about 20% and as the square, for the pure crystal's). So near a sharp resonance it can be far from the rate at that very frequency. Mass and bonds interfere, so their separate parts don't add up to the whole. A resonance here is a frequency at which one scattering channel's phase shift rises through an odd multiple of π/2, where that channel scatters as strongly as it can. It may be sharp or very broad, and is counted only if the shift goes on by at least 0.1π before it falls back. The shifts are found with the crystal's spectrum smoothed over about 0.2% of its highest frequency, so a resonance that needs a sharper feature of that spectrum, such as a flat band's edge, isn't counted. In 200 tests on coarser grids of frequencies and wavevectors, 96% gave the same result within 3%. In the others the lowest resonance moved by up to 60%, or was found on only one grid.", "The pure crystal was relaxed in each method, at 0 K and with no thermal expansion. HSE06's was relaxed in r²SCAN with the hybrid's change in the forces and stress added, as found in a supercell of 64 atoms.", "Its harmonic force constants come from moving each atom by ±0.02 Å, in r²SCAN in a supercell of 216 atoms. HSE06's and PBEsol's are those, plus the method's own difference from r²SCAN in 64 atoms. Each supercell has one k-point, away from Γ, and a cutoff of 420 eV. The dipoles' long-range part has VASP's Born charges in PBEsol, and the electronic permittivity in r²SCAN from our DFT code. It's multiplied by 0.99 in HSE06 and 0.89 in PBEsol, as fitted to their distant force constants.", "Its third- and fourth-order constants were fitted to the forces in small, randomly shaken supercells, in r²SCAN and in PBEsol. HSE06 has no fit of its own. It takes r²SCAN's, with the third order multiplied by 1.01, the ratio of the two methods' cubic forces in one shaken supercell.", "The conductivity is the lattice's alone, with three-phonon, four-phonon and natural isotope scattering, and is a mean over directions unless one is named. Relaxation times were summed over a mesh of 29,791 wavevectors, except in the three lowest branches, which our own script summed over 6,000 distinct ones that crowd towards Γ. There the three- and four-phonon rates are interpolated, with the three-phonon ones near Γ calculated on meshes two and four times as fine. For longer waves than were calculated, both are taken to fall as the square of the frequency. What the full solution of the Boltzmann equation adds to the relaxation times' result was taken from a mesh of 9,261 wavevectors, and the tunnelling between branches was added."], "known_error": "This method missed our pass mark against measurements at 300 K. For 11 impurities that give few free carriers, r²SCAN's added thermal resistivity is typically off by a factor of 1.6, either way, where the mark was 1.5. The worst three are off by 2.5 to 3, and the conductivity itself typically by 22%. Of 21 pairs of their samples that differ clearly, 15 are in the right order. A twelfth impurity gave no result. It's much worse for dopants that give free carriers. For five in Si, 3C-SiC and GaN, the measured added resistivity is typically four times r²SCAN's, and can be far more, probably because the carriers' own scattering is left out. So these values aren't those of a crystal with that many free carriers. The change in the force constants is cut off beyond the nearest atoms, in every method alike. Against r²SCAN's own forces for a frozen sound wave, on ten dopants, that put the bonds' part of the scattering off by about 10% in the middle of the acoustic band, and by a typical factor of 1.5 (2.7 at worst) at the lowest frequencies tested, either way. Against published calculations of 12 defects, r²SCAN's added resistivity is within 40% for nine. For three shallow dopants it's about two to four times smaller than theirs, which we haven't explained."}, "results": {"r²SCAN": {"mean_conductivity_at_300_K_without_free_carriers_W_per_m_K": {"pure": 99.9, "1e17 per cm³": 99.7, "1e18 per cm³": 97.3, "1e19 per cm³": 81.4, "1e20 per cm³": 43.8, "1e21 per cm³": 17.7}, "defects_per_cm3_that_lower_it_by": {"a tenth": 4.5e+18, "half": 6.8e+19}, "with_1e20_defects_per_cm3": {"fall_at_300_K_percent": 56, "added_thermal_resistivity_at_300_K_m_K_per_kW": 13, "conductivity_at_300_K_with_part_of_the_scattering_W_per_m_K": {"the change of mass alone": 61.4, "the change of the bonds alone": 61.8}, "other_conductivities_W_per_m_K": {"at 200 K": {"pure": 173, "with_defects": 61.7}, "at 400 K": {"pure": 68.4, "with_defects": 34.6}, "at 600 K": {"pure": 39.9, "with_defects": 24.4}, "with boundaries that limit free paths to 20 nm, at 300 K": {"pure": 9.52, "with_defects": 7.2}, "with boundaries that limit free paths to 100 nm, at 300 K": {"pure": 27.6, "with_defects": 15.5}, "with boundaries that limit free paths to 1000 nm, at 300 K": {"pure": 68.7, "with_defects": 29.2}}, "below_which_half_of_the_heat_is_carried_by_relaxation_times_at_300_K": {"frequency_THz": {"pure": 2.5}, "free_path_nm": {"pure": 350}}, "mean_scattering_rates_of_phonons_at_300_K_per_ns": {"0.5 THz": {"by_the_defects": 0.012, "by_their_mass_alone": 0.0055, "by_their_bonds_alone": 0.0059, "in_the_pure_crystal": 1.0}, "1 THz": {"by_the_defects": 0.25, "by_their_mass_alone": 0.11, "by_their_bonds_alone": 0.1, "in_the_pure_crystal": 3.3}, "1.5 THz": {"by_the_defects": 2.4, "by_their_mass_alone": 0.79, "by_their_bonds_alone": 0.67, "in_the_pure_crystal": 4.8}, "2 THz": {"by_the_defects": 35, "by_their_mass_alone": 5.1, "by_their_bonds_alone": 3.9, "in_the_pure_crystal": 7.1}, "3 THz": {"by_the_defects": 75, "by_their_mass_alone": 24, "by_their_bonds_alone": 57, "in_the_pure_crystal": 18}, "4 THz": {"by_the_defects": 55, "by_their_mass_alone": 15, "by_their_bonds_alone": 37, "in_the_pure_crystal": 54}}}, "lowest_resonance": "none up to 4.5 THz, below which over 90% of the pure crystal's heat is carried", "the_guest's_neighbours": [{"to": "4 Al", "distance_Å": 2.55, "stretching_constant_eV_per_Å2": 7.4}], "As's_neighbours_in_the_pure_crystal": [{"to": "4 Al", "distance_Å": 2.46, "stretching_constant_eV_per_Å2": 5.8}], "principal_stiffnesses_against_moving_that_atom_alone_eV_per_Å2": {"Sn": [11.7, 11.7, 11.7], "As in the pure crystal": [11.1, 11.1, 11.1]}}, "HSE06": {"mean_conductivity_at_300_K_without_free_carriers_W_per_m_K": {"pure": 99.6, "1e17 per cm³": 99.3, "1e18 per cm³": 97.0, "1e19 per cm³": 81.2, "1e20 per cm³": 43.6, "1e21 per cm³": 17.3}, "defects_per_cm3_that_lower_it_by": {"a tenth": 4.5e+18, "half": 6.9e+19}, "with_1e20_defects_per_cm3": {"fall_at_300_K_percent": 56, "added_thermal_resistivity_at_300_K_m_K_per_kW": 13, "conductivity_at_300_K_with_part_of_the_scattering_W_per_m_K": {"the change of mass alone": 62.2, "the change of the bonds alone": 61.4}, "other_conductivities_W_per_m_K": {"at 200 K": {"pure": 173, "with_defects": 61.5}, "at 400 K": {"pure": 68.3, "with_defects": 34.5}, "at 600 K": {"pure": 40.2, "with_defects": 24.4}, "with boundaries that limit free paths to 20 nm, at 300 K": {"pure": 9.58, "with_defects": 7.19}, "with boundaries that limit free paths to 100 nm, at 300 K": {"pure": 27.6, "with_defects": 15.4}, "with boundaries that limit free paths to 1000 nm, at 300 K": {"pure": 68.2, "with_defects": 29.1}}, "below_which_half_of_the_heat_is_carried_by_relaxation_times_at_300_K": {"frequency_THz": {"pure": 2.5}, "free_path_nm": {"pure": 360}}, "mean_scattering_rates_of_phonons_at_300_K_per_ns": {"0.5 THz": {"by_the_defects": 0.012, "by_their_mass_alone": 0.0055, "by_their_bonds_alone": 0.0064, "in_the_pure_crystal": 1.1}, "1 THz": {"by_the_defects": 0.26, "by_their_mass_alone": 0.11, "by_their_bonds_alone": 0.11, "in_the_pure_crystal": 3.3}, "1.5 THz": {"by_the_defects": 2.6, "by_their_mass_alone": 0.81, "by_their_bonds_alone": 0.74, "in_the_pure_crystal": 4.5}, "2 THz": {"by_the_defects": 42, "by_their_mass_alone": 5.3, "by_their_bonds_alone": 4.5, "in_the_pure_crystal": 7.2}, "3 THz": {"by_the_defects": 77, "by_their_mass_alone": 23, "by_their_bonds_alone": 62, "in_the_pure_crystal": 19}, "4 THz": {"by_the_defects": 56, "by_their_mass_alone": 14, "by_their_bonds_alone": 39, "in_the_pure_crystal": 46}}}, "lowest_resonance": "none up to 4.5 THz, below which over 90% of the pure crystal's heat is carried", "the_guest's_neighbours": [{"to": "4 Al", "distance_Å": 2.55, "stretching_constant_eV_per_Å2": 7.7}], "As's_neighbours_in_the_pure_crystal": [{"to": "4 Al", "distance_Å": 2.46, "stretching_constant_eV_per_Å2": 5.9}], "principal_stiffnesses_against_moving_that_atom_alone_eV_per_Å2": {"Sn": [11.7, 11.7, 11.7], "As in the pure crystal": [11.3, 11.3, 11.3]}}, "PBEsol": {"mean_conductivity_at_300_K_without_free_carriers_W_per_m_K": {"pure": 70.6, "1e17 per cm³": 70.5, "1e18 per cm³": 69.3, "1e19 per cm³": 60.8, "1e20 per cm³": 36.3, "1e21 per cm³": 15.1}, "defects_per_cm3_that_lower_it_by": {"a tenth": 6.5e+18, "half": 1.1e+20}, "with_1e20_defects_per_cm3": {"fall_at_300_K_percent": 49, "added_thermal_resistivity_at_300_K_m_K_per_kW": 13, "conductivity_at_300_K_with_part_of_the_scattering_W_per_m_K": {"the change of mass alone": 50.6, "the change of the bonds alone": 48.0}, "other_conductivities_W_per_m_K": {"at 200 K": {"pure": 122, "with_defects": 51.7}, "at 400 K": {"pure": 48.3, "with_defects": 28.1}, "at 600 K": {"pure": 28.2, "with_defects": 19.3}, "with boundaries that limit free paths to 20 nm, at 300 K": {"pure": 8.2, "with_defects": 6.21}, "with boundaries that limit free paths to 100 nm, at 300 K": {"pure": 21.5, "with_defects": 12.8}, "with boundaries that limit free paths to 1000 nm, at 300 K": {"pure": 47.8, "with_defects": 24.0}}, "below_which_half_of_the_heat_is_carried_by_relaxation_times_at_300_K": {"frequency_THz": {"pure": 2.1}, "free_path_nm": {"pure": 310}}, "mean_scattering_rates_of_phonons_at_300_K_per_ns": {"0.5 THz": {"by_the_defects": 0.018, "by_their_mass_alone": 0.007, "by_their_bonds_alone": 0.01, "in_the_pure_crystal": 1.4}, "1 THz": {"by_the_defects": 0.43, "by_their_mass_alone": 0.15, "by_their_bonds_alone": 0.19, "in_the_pure_crystal": 3.4}, "1.5 THz": {"by_the_defects": 6.1, "by_their_mass_alone": 1.2, "by_their_bonds_alone": 1.5, "in_the_pure_crystal": 5.1}, "2 THz": {"by_the_defects": 110, "by_their_mass_alone": 11, "by_their_bonds_alone": 24, "in_the_pure_crystal": 14}, "3 THz": {"by_the_defects": 61, "by_their_mass_alone": 15, "by_their_bonds_alone": 50, "in_the_pure_crystal": 35}, "4 THz": {"by_the_defects": 52, "by_their_mass_alone": 13, "by_their_bonds_alone": 42, "in_the_pure_crystal": 43}}}, "lowest_resonance": "none up to 4.4 THz, below which over 90% of the pure crystal's heat is carried", "the_guest's_neighbours": [{"to": "4 Al", "distance_Å": 2.55, "stretching_constant_eV_per_Å2": 7.3}], "As's_neighbours_in_the_pure_crystal": [{"to": "4 Al", "distance_Å": 2.46, "stretching_constant_eV_per_Å2": 5.8}], "principal_stiffnesses_against_moving_that_atom_alone_eV_per_Å2": {"Sn": [10.8, 10.8, 10.8], "As in the pure crystal": [10.4, 10.4, 10.4]}}}, "agreement": "At 300 K, 1e20 of these defects per cm³ lower the mean conductivity by 56% in r²SCAN, 56% in HSE06 and 49% in PBEsol. So the methods agree closely on the added resistivity, whose largest value is 1.04 times the smallest. Beside that of the As that it replaces, the guest's mean stiffness is 6% higher in r²SCAN, 4% higher in HSE06 and 4% higher in PBEsol. In every method the changes of mass and of the bonds scatter about equally. None of them has a resonance in the range that was searched.", "structure": {"host": {"cell_in_Å": {"r²SCAN": {"a": 5.677}, "HSE06": {"a": 5.676}, "PBEsol": {"a": 5.682}}, "sites_in_r²SCAN": [["Al", "4a", 0.0, 0.0, 0.0], ["As", "4c", 0.25, 0.25, 0.25]], "starting_structure": "a measured one from the Crystallography Open Database"}, "the_guest's_place_in_r²SCAN_as_fractions_of_the_cell": [0.25, 0.25, 0.25], "nearby_atoms_in_r²SCAN_in_Å_from_the_guest_with_x_along_a_and_y_in_the_plane_of_a_and_b": [["Sn", 0.0, 0.0, 0.0], ["Al", -1.47, -1.47, -1.48], ["Al", 1.48, -1.47, 1.47], ["Al", -1.47, 1.48, 1.47], ["Al", 1.48, 1.48, -1.48], ["As", -2.87, -2.87, -0.01], ["As", 2.88, 2.88, -0.01], ["As", -2.88, -0.01, -2.88], ["As", 0.01, 2.88, -2.88], ["As", 2.88, -0.01, 2.88], ["As", 0.01, -2.87, 2.87], ["As", 2.88, -2.88, 0.01], ["As", -0.01, -2.88, -2.88], ["As", 2.88, 0.01, -2.88], ["As", -2.88, 2.88, 0.01], ["As", -2.87, 0.01, 2.87], ["As", -0.01, 2.88, 2.88]]}, "notes": {"on all the methods": ["These values are for this defect alone, spread at random, with no clusters or precipitates. The higher concentrations may be far more than the crystal can dissolve.", "A charged defect comes with free carriers or with other defects that balance its charge, and their own scattering is left out, as is any heat that carriers conduct. For a shallow dopant, the free carriers can scatter more than the dopant does.", "The charge's pull on the ions is included only within the supercell. In 16 tests in r²SCAN, carrying it on to 11 Å by Coulomb's law typically raised the added resistivity by about 10% (from −4 to +21%), so it's probably a little low here, unless other charges screen that pull. The rates at the lowest frequencies typically rose by half, and at most nearly threefold, while some others fell. In 56 more tests it moved the lowest resonance by over 10% in about a tenth, and at most by a factor of two.", "Spin–orbit coupling is left out.", "In r²SCAN, the added resistivity at 1e20 per cm³ changes by 0.87% without the finest mesh of wavevectors, by relaxation times, and by 8.6% if the second neighbours' own force constants come from the strain alone.", "The pure crystal's own force constants and scattering rates were calculated once beforehand, in 100 core-hours, which the runs below leave out.", "VASP prints its BRMIX warning once in a charged cell's first, rough run, since that starts from neutral atoms' density. That one is harmless."]}, "run_times": ["r²SCAN relaxation in VASP, 2 runs (64 to 216 atoms): 289 to 746 s each on 32 vCPUs (AMD EPYC).", "r²SCAN relaxation in VASP (64 atoms): 73 s on 16 vCPUs (AMD EPYC).", "r²SCAN force constants in VASP (64 atoms): 671 s on 16 vCPUs (AMD EPYC).", "the change in the force constants, and the supercell's stability, 4 runs: 1 to 2 s each on 4 vCPUs (AMD EPYC, Intel Xeon).", "r²SCAN force constants in VASP, 2 runs (216 atoms): 969 to 1,472 s each on 32 vCPUs (AMD EPYC, Intel Xeon).", "the T-matrix, and the Boltzmann equation in phono3py, 3 runs: 259 to 377 s each on 16 vCPUs (AMD EPYC, Intel Xeon).", "the scattering's phase shifts, for any resonances, 3 runs: 71 to 78 s each on 16 vCPUs (AMD EPYC, Intel Xeon).", "HSE06 relaxation in VASP (64 atoms): 280 s on 16 vCPUs (Intel Xeon).", "HSE06 force constants in VASP (64 atoms): 1,494 s on 16 vCPUs (AMD EPYC).", "PBEsol relaxation in VASP (64 atoms): 66 s on 16 vCPUs (Intel Xeon).", "PBEsol force constants in VASP (64 atoms): 138 s on 16 vCPUs (AMD EPYC)."]}